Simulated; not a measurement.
{"formula": "Ba6Bi6O17", "space_group": "Immm", "property": "electric field gradients and quadrupole couplings", "method": {"name": "r²SCAN", "program": "dft", "known_error": "In our tests on 74 crystals, 83 quadrupole couplings of various elements lay typically 10% from the measured ones, and within 25% four times in five, though small ones can be far off."}, "notes": ["The gradients are for atoms at rest. Vzz is the tensor's principal value of largest size. A coupling is the size of eQVzz/h, for the isotope's tabulated quadrupole moment Q (Stone, IAEA, INDC(NDS)-0833, 2021, and for Bi arXiv:2503.19488). A site's number counts its element's sites in the structure's order. The gradients are calculated with harder PAW data than usual, which can change the gradients at elements other than Bi by about a tenth.", "Spin–orbit coupling is left out, which can move the gradients at and beside Bi. In our tests it moved some heavy elements' by next to nothing, and Bi's in Bi₂Se₃ by over half."], "caution": "Some of these results are doubtful; see the notes after them.", "values": {"sites": {"Ba1": {"Vzz_1e21_V_per_m2": 4.28, "asymmetry": 0.45, "isotope": "137Ba", "quadrupole_coupling_size_MHz": 24.4, "highest_NQR_line_MHz": 12.6}, "Ba2": {"Vzz_1e21_V_per_m2": 12.5, "asymmetry": 0.29, "isotope": "137Ba", "quadrupole_coupling_size_MHz": 71.2, "highest_NQR_line_MHz": 36.1}, "Ba3": {"Vzz_1e21_V_per_m2": 1.8, "asymmetry": 0.89, "isotope": "137Ba", "quadrupole_coupling_size_MHz": 10.3, "highest_NQR_line_MHz": 5.77}, "Ba4": {"Vzz_1e21_V_per_m2": -1.63, "asymmetry": 0.98, "isotope": "137Ba", "quadrupole_coupling_size_MHz": 9.31, "highest_NQR_line_MHz": 5.35}, "Bi1": {"Vzz_1e21_V_per_m2": -20.7, "asymmetry": 0.2, "Vzz_axis": "along b (towards a neighbouring O)", "isotope": "209Bi", "quadrupole_coupling_size_MHz": 211, "highest_NQR_line_MHz": 35.0}, "Bi2": {"Vzz_1e21_V_per_m2": -5.35, "asymmetry": 0.26, "Vzz_axis": "towards a neighbouring O", "isotope": "209Bi", "quadrupole_coupling_size_MHz": 54.6, "highest_NQR_line_MHz": 9.05}, "O1": {"Vzz_1e21_V_per_m2": 12.2, "asymmetry": 0.05, "isotope": "17O", "quadrupole_coupling_size_MHz": 7.57, "highest_NQR_line_MHz": 2.27}, "O2": {"Vzz_1e21_V_per_m2": 11.0, "asymmetry": 0.01, "isotope": "17O", "quadrupole_coupling_size_MHz": 6.79, "highest_NQR_line_MHz": 2.04}, "O3": {"Vzz_1e21_V_per_m2": 12.0, "asymmetry": 0.01, "isotope": "17O", "quadrupole_coupling_size_MHz": 7.45, "highest_NQR_line_MHz": 2.24}, "O4": {"Vzz_1e21_V_per_m2": 10.1, "asymmetry": 0.03, "isotope": "17O", "quadrupole_coupling_size_MHz": 6.23, "highest_NQR_line_MHz": 1.87}, "O5": {"Vzz_1e21_V_per_m2": 8.61, "asymmetry": 0.07, "isotope": "17O", "quadrupole_coupling_size_MHz": 5.33, "highest_NQR_line_MHz": 1.6}}}, "structure": {"cell": {"a": 6.242, "b": 8.566, "c": 18.798}, "sites": [["Ba", "2a", 0, 0, 0], ["Ba", "2d", 0.5, 0, 0.5], ["Ba", "4i", 0, 0, 0.3208], ["Ba", "4j", 0.5, 0, 0.1612], ["Bi", "4h", 0, 0.2443, 0.5], ["Bi", "8l", 0, 0.2503, 0.1658], ["O", "2b", 0, 0.5, 0.5], ["O", "4i", 0, 0, 0.1733], ["O", "4j", 0.5, 0, 0.3397], ["O", "8k", 0.25, 0.25, 0.25], ["O", "16o", 0.2467, 0.2409, 0.0833]], "relaxed_in": "r²SCAN", "starting_structure": "a calculated one from the Materials Project"}, "ground_state": {"method": "r²SCAN", "program": "dft", "energy_above_hull_meV_per_atom": 60, "magnetic_order": "none"}, "notes_on_the_results": {"notes": ["At Bi1, a coarser mesh of k-points changes the gradient by 7%.", "At Bi2, a coarser mesh of k-points changes the gradient by 11%.", "By Löwdin's projections, Bi1's p orbital along the axis of Vzz holds 0.72 electrons, and the two across it 0.56 each on average; Bi2's p orbital along the axis of Vzz holds 0.55 electrons, and the two across it 0.56 each on average. These counts move charge from anions to cations, so they compare only between sites with like neighbours, and to about 0.03 electron. In our tests an imbalance of under 0.2 electron followed the gradient poorly.", "At Ba1, Ba2, Ba3, Ba4, O1, O2, O3, O4 and O5, a coarser mesh of k-points may change the gradient by up to a quarter, or by 0.04 × 10²¹ V/m² where it is small.", "Where the asymmetry is near 1, Vzz's sign and axis say little.", "The remaining notes are on the crystal's structure and ground state.", "By the formula's charges, its Bi has a partly filled s shell, so in the real crystal those ions may split into two valences and open a gap. In our tests BaBiO₃, SrBiO₃ and BiO₂ were metals with one Bi site, but had gaps in lower forms with two."]}, "run_times": {"this_property": ["r²SCAN single point with electric field gradients, 2 runs (29 atoms, 800 eV cutoff): 50 s (120 k-points) and 62 s (192 k-points) on 16 vCPUs (AMD EPYC).", "r²SCAN single point (29 atoms, 200 k-points): 32 s on 16 vCPUs (AMD EPYC).", "Together these used 38 vCPU-minutes."]}}